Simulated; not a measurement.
{"molecule": "Ni(CO)3(PMe3)", "what": "How tricarbonyl(trimethylphosphine)nickel ionises, takes up an electron and breaks into ions, in the gas", "formula": "C6H9NiO3P", "ligands": {"CO": "carbonyl", "PMe3": "trimethylphosphine"}, "about": "Each species is calculated as one molecule in vacuum, in its lowest form found. Molecules are chosen to fill series, and some have never been made.", "series": ["The ions of M(CO)3(PMe3), in the gas", "The ions of Ni(CO)3L (L neutral), in the gas", "The ions of Ni(CO)ₙ(PMe3), in the gas", "Ions by the loss of CO from M(CO)3(PMe3), in the gas", "Ions by the loss of CO from Ni(CO)3L (L neutral), in the gas", "Ions by the loss of CO from Ni(CO)ₙ(PMe3), in the gas", "Ions by the loss of PMe3 from M(CO)3(PMe3), in the gas", "Ions by the loss of L from Ni(CO)3L (L neutral), in the gas", "Ions by the loss of PMe3 from Ni(CO)ₙ(PMe3), in the gas"], "method": {"program": "PySCF 2.15.1, with density fitting. Our own code converges most of its orbitals, by direct minimisation, moves the atoms, and does some of its sums in a faster order.", "structures": "Relaxed in ωB97X-D3(BJ) and def2-TZVP (def2-SVP on C and H past 12 atoms), with core potentials beyond Kr, and with diffuse s and p functions for an anion. Differences of its forces gave the harmonic vibrations. Hirshfeld's charges and spins rest on spherical, spin-restricted Hartree–Fock atoms in their ground configurations, with fractional fillings.", "search": "A neutral's shapes, conformers and spins were searched with the learned potential OrbMol-v2, and then with DFT. Each ion was relaxed in its likely spins, first in def2-SVP, from the neutral's structure, from forms that the potential proposed and, with up to 8 atoms, from stretched and bent ones. It's the lowest form that any start reached, even if its bonds changed. Other isomers weren't searched for, and may lie lower. A second search for Ni(CO)3(PMe3)⁻ started with a neutral ligand pulled off.", "energies": "Differences of single points on those structures, with all electrons and scalar relativity (X2C), in x2c-TZVPPall with diffuse s, p and d functions (on H, x2c-TZVPall with a diffuse s). Each electronic state is the lowest found in ωB97X-D3(BJ), and the other methods start from it. Open shells are unrestricted, and so is a singlet where that was found to lower it. The main method is ωB97M-V, whose VV10 term is added after convergence, and B2GP-PLYP is a double hybrid. Each species has the spin that is lowest in ωB97M-V, unless all three other functionals put another lower. PBE0, and r²SCAN more so, tend to spread a hole or an extra electron too widely, which makes such ions too stable. An anion counts only if it holds its electron, in ωB97M-V and at its own structure, since the energy of one that doesn't depends on the basis.", "shared_terms": "Every method's value includes the same spin–orbit shift, from two-component X2C with Boettger's screening, in a split-valence basis, with 30% exact and 70% non-collinear Slater exchange, whose spin part is scaled where a transition metal's spin would otherwise change. In tests that scaling itself lowered a state by up to 0.14 eV (2% of an ionisation energy), and which states had it isn't recorded. The shift can also miss much of a degenerate level's lowering, which matters most in small radicals of heavy metals. Adiabatic values and thresholds are for 0 K, with the same unscaled zero-point energies. Vertical ones have none. An affinity is positive where the anion lies below the neutral.", "neutrals_whose_search_was_refined_in_PBE0-D3(BJ)_in_dft": ["Ni(CO)3(PMe3)", "Ni(CO)2(PMe3)", "CO", "Ni(CO)3", "PMe3"]}, "checks_against_measurements": ["On 24 measured vertical ionisation energies of transition metals' compounds (d⁰ and d¹⁰ halides and oxides, metallocenes and two carbonyls), ωB97M-V is off by a mean of 0.22 eV (2.3%), which passes the limit of 5% that was set beforehand, as do its trends. It had no case like this one, so this counts as unchecked.", "On 23 measured adiabatic ionisation energies of transition metals' compounds (small oxides, carbonyls, Cp compounds and three monofluorides), ωB97M-V is off by a mean of 0.22 eV (2.9%), which passes the limit of 5% that was set beforehand, as do its trends. It had no case like this one, so this counts as unchecked.", "On 36 measured adiabatic electron affinities of transition metals' compounds (mostly oxides and carbonyls, with only two halides), ωB97M-V is off by a mean of 0.20 eV (9.8%), which passes the limit of 12% that was set beforehand, as do its trends. It had no case like this one, so this counts as unchecked.", "On 14 measured vertical detachment energies (two thirds of them of metal halides' closed-shell anions), ωB97M-V is off by a mean of 0.13 eV (2.7%), but that is too few to judge. It gave no value for 1 more. Its mean signed error is -2.0%, and its largest is 0.22 eV. Its differences between related molecules are 17% off, and 5 of the 5 that are clearly not zero have the right sign. The other methods' mean errors are PBE0-D3(BJ) 11.1% on 14, r²SCAN-D4 15.0% on 14, B2GP-PLYP-D3(BJ) 5.4% on 14, CCSD(T) 1.2% on 14.", "On 16 measured thresholds of dissociative ionisation (of halomethanes, three hydrides and three carbonyls), ωB97M-V is off by a mean of 0.25 eV (2.1%), which passes the limit of 3% that was set beforehand, as do its trends. It had no case like this one, so this counts as unchecked.", "Vertical affinities and the other thresholds have no check of their own."], "check_of_the_search": "120 of these molecules, of up to 25 atoms, were drawn at random and calculated again from other starts, with twice the search. Of 63 main-group ones, 59 kept their ionisation energies and adiabatic affinity within 0.05 eV (about 0.5% of an ionisation energy), and in 1 a value changed by over 0.2 eV or only one search found the ion. Of 57 with a transition metal, 54 kept their ionisation energies and adiabatic affinity within 0.05 eV (about 0.5% of an ionisation energy), and in none a value changed by over 0.2 eV or only one search found the ion.", "check_in_a_second_code": "Psi4 1.11 repeated ωB97M-V's single points for 56 small molecules drawn at random, from its own first guess and with no search for the electronic state. Of 99 adiabatic ionisation energies and affinities, 88 agree within 0.02 eV (about 0.2% of an ionisation energy, or 1% of an affinity), and 9 differ by over 0.1 eV. In 8 of those Psi4's total energies are the higher, as they would be if it stopped in a higher state. The median difference is 0.3 meV. ", "doubts": ["Some of these results are doubtful; see the notes after them."], "ionisation": {"vertical_ionisation_energy": {"eV": {"ωB97M-V": 7.35, "PBE0-D3(BJ)": 7.43, "r²SCAN-D4": 7.7, "B2GP-PLYP-D3(BJ)": 9.55}, "agreement": "They agree on its sign, and span 2.20 eV (30% of ωB97M-V's).", "of_which_eV": {"spin–orbit": -0.01}}, "adiabatic_ionisation_energy": {"eV": {"ωB97M-V": 6.81, "PBE0-D3(BJ)": 6.98, "r²SCAN-D4": 7.46, "B2GP-PLYP-D3(BJ)": 9.21}, "agreement": "They agree on its sign, and span 2.40 eV (35% of ωB97M-V's).", "of_which_eV": {"zero-point": -0.02, "spin–orbit": 0.0}}, "the_ion's_relaxation_from_the_neutral's_structure_in_ωB97M-V_eV": -0.52, "the_orbital_that_is_emptied_in_ωB97M-V": {"percent_on": {"Ni 3d": 58, "C 2p": 14, "P 3p": 10, "O 2p": 8}, "rms_radius_Å": 1.6, "without_that_electron_it_is_a": "doublet"}}, "attachment": {"adiabatic_electron_affinity": {"the_ion_is": "loosely held pieces", "eV": {"ωB97M-V": -0.12, "PBE0-D3(BJ)": 0.07, "r²SCAN-D4": 0.15, "B2GP-PLYP-D3(BJ)": -0.83}, "agreement": "They disagree on its sign, and span 0.98 eV (817% of ωB97M-V's).", "of_which_eV": {"zero-point": 0.06, "spin–orbit": 0.0}}, "anion's_vertical_detachment_energy": {"the_ion_is": "loosely held pieces", "eV": {"ωB97M-V": 1.22, "PBE0-D3(BJ)": 1.49, "r²SCAN-D4": 1.64, "B2GP-PLYP-D3(BJ)": 1.14}, "agreement": "They agree on its sign, and span 0.50 eV (41% of ωB97M-V's).", "of_which_eV": {"spin–orbit": 0.0}}, "the_extra_electron's_orbital_in_the_relaxed_anion_in_ωB97M-V": {"percent_on": {"C 2p": 63, "O 2p": 23, "beyond the free atoms' filled and partly filled shells": 12}, "rms_radius_Å": 2.4, "without_that_electron_it_is_a": "singlet"}, "notes": ["At the neutral's structure, Ni(CO)3(PMe3)⁻ isn't bound in these calculations, so no vertical affinity is given.", "Ni(CO)3(PMe3)⁻ has 1 stretched or broken Ni–P bond (4.56 Å). Without the long bond, its pieces are C3NiO3 (Hirshfeld charge -0.91) and C3H9P (Hirshfeld charge -0.09).", "A spectrum is unlikely to show the adiabatic value, since that form is so unlike the neutral, and a barrier may lie between them.", "In the search's def2-SVP, the lowest form with the neutral's bonds is a doublet 0.2 eV higher, which may not be a minimum.", "In ωB97M-V the anion lies above the neutral and a free electron, so it's at best metastable.", "With its dipole of 4.1 D in ωB97M-V, the neutral may hold an electron very weakly at its own structure, farther out than these bases reach."]}, "breaking": {"a_threshold_is": "The least energy that an electron has to bring, for two parts at rest in their lowest forms. An ion can appear later than that, since no barrier or rate of breaking is calculated, and attachment happens only at the molecule's resonances, which aren't calculated either. A negative threshold means that the step gives out energy. To break a bond into neutrals or an ion pair, an electron usually has to excite the molecule first, which can take several eV more than the energy given. Only the breaks that are listed were calculated, and another, such as one within a ligand or the loss of H2 or HX, may need less.", "breaks": [{"parts": [{"species": "Ni(CO)2(PMe3)", "name": "dicarbonyl(trimethylphosphine)nickel", "spins": {"Ni(CO)2(PMe3)": "singlet", "Ni(CO)2(PMe3)⁺": "doublet", "Ni(CO)2(PMe3)⁻": "doublet"}, "in_ωB97M-V_eV": {"adiabatic ionisation energy": 6.41, "adiabatic electron affinity": 0.26}}, {"species": "CO", "name": "carbon monoxide", "spins": {"CO": "singlet", "CO⁺": "doublet"}, "in_ωB97M-V_eV": {"adiabatic ionisation energy": 14.21}, "notes": ["No form of CO⁻ was found that holds its electron and lies less than 1 eV above CO, in ωB97X-D3(BJ) and without zero-point energy."]}], "thresholds": [{"bond dissociation energy at 0 K": "Ni(CO)3(PMe3) → Ni(CO)2(PMe3) + CO", "eV": {"ωB97M-V": 1.11, "PBE0-D3(BJ)": 1.31, "r²SCAN-D4": 1.59, "B2GP-PLYP-D3(BJ)": 1.83}, "agreement": "They agree on its sign, and span 0.72 eV (65% of ωB97M-V's).", "of_which_eV": {"zero-point": -0.09, "spin–orbit": 0.0}}, {"dissociative ionisation": "e⁻ + Ni(CO)3(PMe3) → Ni(CO)2(PMe3)⁺ + CO + 2 e⁻", "eV": {"ωB97M-V": 7.52, "PBE0-D3(BJ)": 7.87, "r²SCAN-D4": 8.8, "B2GP-PLYP-D3(BJ)": 10.16}, "agreement": "They agree on its sign, and span 2.64 eV (35% of ωB97M-V's).", "of_which_eV": {"zero-point": -0.1, "spin–orbit": 0.0}, "dissociation_energy_of_Ni(CO)3(PMe3)⁺_into_these_in_ωB97M-V_eV": 0.71}, {"dissociative ionisation": "e⁻ + Ni(CO)3(PMe3) → Ni(CO)2(PMe3) + CO⁺ + 2 e⁻", "eV": {"ωB97M-V": 15.33, "PBE0-D3(BJ)": 15.29, "r²SCAN-D4": 15.43, "B2GP-PLYP-D3(BJ)": 15.85}, "agreement": "They agree on its sign, and span 0.56 eV (4% of ωB97M-V's).", "of_which_eV": {"zero-point": -0.09, "spin–orbit": 0.0}, "dissociation_energy_of_Ni(CO)3(PMe3)⁺_into_these_in_ωB97M-V_eV": 8.51}, {"dissociative attachment": "e⁻ + Ni(CO)3(PMe3) → Ni(CO)2(PMe3)⁻ + CO", "eV": {"ωB97M-V": 0.85, "PBE0-D3(BJ)": 0.84, "r²SCAN-D4": 0.9, "B2GP-PLYP-D3(BJ)": 2.69}, "agreement": "They agree on its sign, and span 1.85 eV (218% of ωB97M-V's).", "of_which_eV": {"zero-point": -0.12, "spin–orbit": 0.0}, "dissociation_energy_of_Ni(CO)3(PMe3)⁻_into_these_in_ωB97M-V_eV": 0.73}, {"ion pair": "e⁻ + Ni(CO)3(PMe3) → Ni(CO)2(PMe3)⁻ + CO⁺ + e⁻", "eV": {"ωB97M-V": 15.07, "PBE0-D3(BJ)": 14.82, "r²SCAN-D4": 14.74, "B2GP-PLYP-D3(BJ)": 16.71}, "agreement": "They agree on its sign, and span 1.97 eV (13% of ωB97M-V's).", "of_which_eV": {"zero-point": -0.12, "spin–orbit": 0.0}}]}, {"parts": [{"species": "Ni(CO)3", "name": "tricarbonylnickel", "spins": {"Ni(CO)3": "singlet", "Ni(CO)3⁺": "doublet", "Ni(CO)3⁻": "doublet"}, "in_ωB97M-V_eV": {"adiabatic ionisation energy": 7.57, "adiabatic electron affinity": 0.89}}, {"species": "PMe3", "name": "trimethylphosphine", "spins": {"PMe3": "singlet", "PMe3⁺": "doublet"}, "in_ωB97M-V_eV": {"adiabatic ionisation energy": 7.79}, "notes": ["No form of PMe3⁻ was found that holds its electron and lies less than 1 eV above PMe3, in ωB97X-D3(BJ) and without zero-point energy."]}], "thresholds": [{"bond dissociation energy at 0 K": "Ni(CO)3(PMe3) → Ni(CO)3 + PMe3", "eV": {"ωB97M-V": 1.3, "PBE0-D3(BJ)": 1.46, "r²SCAN-D4": 1.65, "B2GP-PLYP-D3(BJ)": 2.03}, "agreement": "They agree on its sign, and span 0.73 eV (56% of ωB97M-V's).", "of_which_eV": {"zero-point": -0.07, "spin–orbit": 0.0}}, {"dissociative ionisation": "e⁻ + Ni(CO)3(PMe3) → Ni(CO)3⁺ + PMe3 + 2 e⁻", "eV": {"ωB97M-V": 8.87, "PBE0-D3(BJ)": 9.31, "r²SCAN-D4": 10.3, "B2GP-PLYP-D3(BJ)": 11.6}, "agreement": "They agree on its sign, and span 2.73 eV (31% of ωB97M-V's).", "of_which_eV": {"zero-point": -0.09, "spin–orbit": 0.0}, "dissociation_energy_of_Ni(CO)3(PMe3)⁺_into_these_in_ωB97M-V_eV": 2.06}, {"dissociative ionisation": "e⁻ + Ni(CO)3(PMe3) → Ni(CO)3 + PMe3⁺ + 2 e⁻", "eV": {"ωB97M-V": 9.1, "PBE0-D3(BJ)": 9.04, "r²SCAN-D4": 9.17, "B2GP-PLYP-D3(BJ)": 9.71}, "agreement": "They agree on its sign, and span 0.67 eV (7% of ωB97M-V's).", "of_which_eV": {"zero-point": -0.08, "spin–orbit": 0.0}, "dissociation_energy_of_Ni(CO)3(PMe3)⁺_into_these_in_ωB97M-V_eV": 2.28}, {"dissociative attachment": "e⁻ + Ni(CO)3(PMe3) → Ni(CO)3⁻ + PMe3", "eV": {"ωB97M-V": 0.42, "PBE0-D3(BJ)": 0.26, "r²SCAN-D4": 0.18, "B2GP-PLYP-D3(BJ)": 1.15}, "agreement": "They agree on its sign, and span 0.97 eV (231% of ωB97M-V's).", "of_which_eV": {"zero-point": -0.07, "spin–orbit": 0.0}, "dissociation_energy_of_Ni(CO)3(PMe3)⁻_into_these_in_ωB97M-V_eV": 0.3}, {"ion pair": "e⁻ + Ni(CO)3(PMe3) → Ni(CO)3⁻ + PMe3⁺ + e⁻", "eV": {"ωB97M-V": 8.21, "PBE0-D3(BJ)": 7.83, "r²SCAN-D4": 7.69, "B2GP-PLYP-D3(BJ)": 8.83}, "agreement": "They agree on its sign, and span 1.14 eV (14% of ωB97M-V's).", "of_which_eV": {"zero-point": -0.09, "spin–orbit": 0.0}}]}], "notes": ["In ωB97M-V the lowest dissociative ionisation here is e⁻ + Ni(CO)3(PMe3) → Ni(CO)2(PMe3)⁺ + CO + 2 e⁻, at 7.52 eV. Another is lower in B2GP-PLYP-D3(BJ).", "In ωB97M-V the lowest dissociative attachment here is e⁻ + Ni(CO)3(PMe3) → Ni(CO)3⁻ + PMe3, at 0.42 eV. It's the lowest in the other methods too."]}, "structures": [{"species": "Ni(CO)3(PMe3)", "spin": "singlet", "in_ωB97X-D3(BJ)": {"parts": [{"part": "Ni", "count": 1, "Hirshfeld_charge_e": -0.13}, {"part": "CO", "count": 3, "distances_Å": {"Ni–C": 1.815}, "Hirshfeld_charge_e": -0.04}, {"part": "PMe3", "count": 1, "distances_Å": {"Ni–P": 2.204}, "Hirshfeld_charge_e": 0.25}], "angles_degrees": {"C–Ni–C": [113], "C–Ni–P": [106]}, "zero_point_energy_eV": 3.794, "atoms_Å": "Ni 0.000 0.000 0.000; C -0.932 1.245 -0.935; O -1.550 2.033 -1.485; C 1.639 0.587 0.509; O 2.655 0.954 0.881; C 0.053 -1.614 -0.828; O 0.060 -2.650 -1.309; C -2.795 -1.023 1.694; P -1.123 -0.319 1.870; C -0.358 -1.447 3.081; C -1.438 1.167 2.879; H -2.725 -1.998 1.190; H -3.402 -0.358 1.062; H -3.292 -1.152 2.669; H -0.217 -2.434 2.615; H 0.633 -1.060 3.359; H -0.974 -1.557 3.987; H -0.477 1.629 3.150; H -1.999 0.930 3.796; H -2.007 1.895 2.282"}}, {"species": "Ni(CO)3(PMe3)⁺", "spin": "doublet", "⟨S²⟩_in_ωB97M-V": 0.76, "starts_relaxed": {"by the learned potential": 24, "by DFT": 3}, "in_ωB97X-D3(BJ)": {"parts": [{"part": "Ni", "count": 1, "Hirshfeld_charge_e": 0.07, "Hirshfeld_spin": 0.84}, {"part": "CO", "count": 3, "distances_Å": {"Ni–C": 1.923}, "Hirshfeld_charge_e": 0.15, "Hirshfeld_spin": 0.02}, {"part": "PMe3", "count": 1, "distances_Å": {"Ni–P": 2.274}, "Hirshfeld_charge_e": 0.47, "Hirshfeld_spin": 0.09}], "angles_degrees": {"C–Ni–C": [119], "C–Ni–P": [96, 97]}, "zero_point_energy_eV": 3.772, "atoms_Å": "Ni 0.000 0.000 0.000; C -1.210 1.266 -0.794; O -1.988 1.994 -1.158; C 1.606 0.653 0.831; O 2.487 1.019 1.430; C -0.062 -1.830 -0.584; O -0.165 -2.926 -0.821; C -2.842 -0.953 1.652; P -1.173 -0.309 1.924; C -0.387 -1.479 3.059; C -1.396 1.210 2.882; H -2.791 -1.922 1.135; H -3.416 -0.254 1.026; H -3.366 -1.087 2.610; H -0.282 -2.460 2.573; H 0.614 -1.119 3.336; H -0.989 -1.597 3.973; H -0.417 1.629 3.155; H -1.965 1.008 3.802; H -1.940 1.955 2.283"}}, {"species": "Ni(CO)3(PMe3)⁻", "spin": "doublet", "⟨S²⟩_in_ωB97M-V": 0.78, "starts_relaxed": {"by the learned potential": 24, "by DFT": 7}, "in_ωB97X-D3(BJ)": {"parts": [{"part": "Ni", "count": 1, "Hirshfeld_charge_e": -0.19, "Hirshfeld_spin": 0.09}, {"part": "CO", "count": 3, "distances_Å": {"Ni–C": 1.772}, "Hirshfeld_charge_e": -0.24, "Hirshfeld_spin": 0.28}, {"part": "PMe3", "count": 1, "distances_Å": {"Ni–P": 4.559}, "Hirshfeld_charge_e": -0.09, "Hirshfeld_spin": 0.07}], "angles_degrees": {"C–Ni–C": [120], "C–Ni–P": [88, 89]}, "zero_point_energy_eV": 3.733, "atoms_Å": "Ni 0.000 0.000 0.000; C -1.079 1.368 -0.321; O -1.818 2.252 -0.487; C 1.354 0.191 1.126; O 2.208 0.306 1.909; C -0.361 -1.592 -0.689; O -0.629 -2.648 -1.099; C -1.780 0.593 3.567; P -2.629 -1.037 3.578; C -1.193 -2.126 3.214; C -3.398 -0.987 1.909; H -1.124 0.674 4.448; H -2.528 1.399 3.624; H -1.177 0.720 2.652; H -0.518 -2.150 4.084; H -1.546 -3.153 3.027; H -0.637 -1.768 2.332; H -3.840 -1.968 1.676; H -2.653 -0.732 1.137; H -4.205 -0.237 1.897"}}], "notes_on_the_results": {"doubts": ["ωB97M-V lies 0.44 eV outside the other functionals' range for e⁻ + Ni(CO)3(PMe3) → Ni(CO)3⁺ + PMe3 + 2 e⁻ (and over 0.3 eV for 1 more threshold), so the main value is unsure. In smaller compounds of transition metals where it did so, CCSD(T) usually lay towards the others.", "The double hybrid lies 1.85 eV outside the other functionals' range for the vertical ionisation energy (and over 0.6 eV for the adiabatic electron affinity, the adiabatic ionisation energy and 6 thresholds). Either side may be wrong, as where one determinant describes a species badly.", "In the reference determinant of B2GP-PLYP-D3(BJ), Ni(CO)3(PMe3)⁻ is a mixture of spins (⟨S²⟩ is 1.00, against 0.75 for a pure doublet), which makes B2GP-PLYP-D3(BJ) less sure.", "In the reference determinant of B2GP-PLYP-D3(BJ), Ni(CO)2(PMe3)⁻ is a mixture of spins (⟨S²⟩ is 1.21, against 0.75 for a pure doublet), which makes B2GP-PLYP-D3(BJ) less sure.", "In the reference determinant of B2GP-PLYP-D3(BJ), Ni(CO)3⁻ is a mixture of spins (⟨S²⟩ is 0.99, against 0.75 for a pure doublet), which makes B2GP-PLYP-D3(BJ) less sure."]}, "run_times": ["ωB97X-D3(BJ) relaxations of a neutral species, with its vibrations, and its single points in four functionals and with spin–orbit coupling, and its ions at that structure, its Hartree–Fock orbitals and its dipole in small fields, in PySCF (20 atoms): 1,537 s on 16 vCPUs (Intel Xeon).", "search over the ions' shapes, conformers and spins, with the learned potential OrbMol-v2, 4 runs (7 to 20 atoms): 24 to 124 s each on 4 vCPUs (AMD EPYC).", "ωB97X-D3(BJ) relaxations of a cation, with its vibrations, and its single points in four functionals and with spin–orbit coupling, in PySCF (20 atoms): 1,855 s on 16 vCPUs (AMD EPYC).", "ωB97X-D3(BJ) relaxations of an anion, with its vibrations, and its single points in four functionals and with spin–orbit coupling, in PySCF (20 atoms): 2,405 s on 16 vCPUs (AMD EPYC).", "ωB97X-D3(BJ) relaxations of an anion, with its vibrations, and its single points in four functionals and with spin–orbit coupling, in PySCF (20 atoms): 1,864 s on 32 vCPUs (Intel Xeon).", "ωB97X-D3(BJ) relaxations of a neutral species, with its vibrations, and its single points in four functionals and with spin–orbit coupling, and its ions at that structure, its Hartree–Fock orbitals and its dipole in small fields, in PySCF, 2 runs (7 to 18 atoms): 522 to 1,074 s each on 8 vCPUs (AMD EPYC).", "ωB97X-D3(BJ) relaxations of a cation, with its vibrations, and its single points in four functionals and with spin–orbit coupling, in PySCF, 2 runs (7 to 18 atoms): 1,022 to 2,387 s each on 8 vCPUs (AMD EPYC).", "ωB97X-D3(BJ) relaxations of an anion, with its vibrations, and its single points in four functionals and with spin–orbit coupling, in PySCF, 2 runs (7 to 18 atoms): 696 to 2,857 s each on 8 vCPUs (AMD EPYC, Intel Xeon).", "ωB97X-D3(BJ) relaxations of a neutral species, with its vibrations, and its single points in four functionals and with spin–orbit coupling, and its ions at that structure, its Hartree–Fock orbitals and its dipole in small fields, in PySCF, 2 runs (2 to 13 atoms): 21 to 248 s each on 4 vCPUs (AMD EPYC).", "ωB97X-D3(BJ) relaxations of a cation, with its vibrations, and its single points in four functionals and with spin–orbit coupling, in PySCF, 2 runs (2 to 13 atoms): 26 to 298 s each on 4 vCPUs (AMD EPYC).", "ωB97X-D3(BJ) relaxations of an anion, in PySCF, 2 runs (2 to 13 atoms): 14 to 48 s each on 4 vCPUs (AMD EPYC)."]}